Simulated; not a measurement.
{"formula": "PrCoGa", "space_group": "Pnma", "property": "orbital make-up of the electronic states", "method": {"name": "r²SCAN, with Löwdin's projections of the states", "program": "our DFT code", "known_error": "In our tests on 61 crystals, our DFT code and VASP agreed within 0.05 eV on a centre and 1 point on a share nine times in ten, but another choice of orbitals often changes a share by 10 to 60% of itself, and typically moves a centre by 0.1 eV, or by 0.3 for an early metal's d and 0.7 for a metal's p."}, "notes": ["Our DFT code projects the states on free atoms' orbitals, made orthogonal by Löwdin's method, and our own script averages over energy, so counts and shares are approximate.", "A shell's centre is the mean energy of the middle 80% of its filled states, over all its element's atoms, and its marks are the means around their 10% and 90% points. Its count includes its share of the bonds, so a formally empty shell has one too.", "Energies are from the Fermi level, and states are counted down to −12 eV, or −17 for Pr 5d, Ga 4s and Ga 4p. A shell may have gaps between its marks, so its centre is a mean and needn't be a level. Weight in a distant band can pull a mark far out, and the centre too.", "Densities of states are of both spins, and are converged to about 5%, except beside narrow peaks and in dips. Those at the Fermi level are averaged over about 0.1 eV, so beside a steep edge they take in its tail.", "The rest of the states lies in shells that aren't named, such as most elements' outer s, or in no orbital, as between the atoms. Most metals' empty p shells aren't projected on, so their neighbours' counts and shares take in part of that weight.", "The d shell of Pr is wide enough to take in part of the neighbours' states, so its weight in the filled states and at the Fermi level can be too high.", "The remaining notes are on the crystal's structure and ground state.", "Pr is calculated as trivalent, with its 4f electrons held in the core, so their moment and levels are left out. Its PAW file is pslibrary's, regenerated with an added f projector that was set by agreement with VASP.", "r²SCAN puts the magnetic metals Cr, Fe and Co too low in energy beside many of their compounds, so one that has been made can seem unstable, most of all where that element is among its competing phases.", "A non-collinear magnetic order, of which none was calculated, may be lower.", "r²SCAN can give a metal moments that are too large, or that the real one lacks, and can choose the wrong order."], "caution": "The crystal's structure or ground state is in some doubt; see the notes after the results.", "values": {"filled_shells": {"Pr 5d": {"electrons_per_atom": 2.5, "centre_eV": -2.0, "lower_mark_eV": -5.7, "upper_mark_eV": -0.4}, "Co 3d": {"electrons_per_atom": 7.7, "centre_eV": -2.15, "lower_mark_eV": -3.4, "upper_mark_eV": -0.9}, "Ga 4s": {"electrons_per_atom": 1.2, "centre_eV": -6.5, "lower_mark_eV": -7.5, "upper_mark_eV": -3.5}, "Ga 4p": {"electrons_per_atom": 2.3, "centre_eV": -2.13, "lower_mark_eV": -4.0, "upper_mark_eV": -0.5}}, "states_at_the_fermi_level_per_eV_per_atom": 0.55, "mean_states_per_eV_per_atom_in_ranges_from_the_fermi_level": {"−1.5 to 0 eV": 1.0, "−0.3 to 0 eV": 0.62, "0 to 0.3 eV": 0.55, "0 to 1.5 eV": 0.55}, "shares_at_the_fermi_level_percent": {"Co 3d": 35, "Pr 5d": 33, "Ga 4p": 24, "Ga 4s": 1, "the rest": 7}, "states_at_the_fermi_level_per_eV_per_atom_of_its_element": {"Pr 5d": 0.54, "Co 3d": 0.57, "Ga 4s": 0.018, "Ga 4p": 0.4}}, "structure": {"cell": {"a": 7.616, "b": 4.611, "c": 6.777}, "sites": [["Pr", "4c", 0.0345, 0.25, 0.1832], ["Co", "4c", 0.3604, 0.25, 0.9298], ["Ga", "4c", 0.1862, 0.25, 0.6151]], "relaxed_in": "r²SCAN", "starting_structure": "a calculated one from the Materials Project"}, "ground_state": {"method": "r²SCAN", "program": "our DFT code", "energy_above_hull_meV_per_atom": 90, "magnetic_order_without_4f_moments": "antiferromagnetic"}, "notes_on_the_results": {"notes": ["Within 1.5 eV of the Fermi level the density of states, per eV and atom and averaged over about 0.1 eV, is highest (1.64) at the lower end of that range. Within 1.5 eV of the Fermi level it is lowest (0.29) at +1.15 eV.", "The remaining notes are on the crystal's structure and ground state.", "The crystal's relaxation moved far from the starting structure.", "Another structure of this formula, one from OQMD in space group P4/nmm, lies 41 meV per atom below the crystal.", "In its magnetic order, a distortion strains the crystal by up to 0.3% and shifts atoms by up to 0.03 Å, which is averaged out in the structure that is given."]}, "run_times": {"this_property": ["Our DFT code, r²SCAN single point with density of states (24 atoms, 5×5×5 k-mesh, 9×9×9 k-mesh for the density of states, spin-polarised): 4.0 min on 16 vCPUs (AMD EPYC)."]}}